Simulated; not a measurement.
{"formula": "La8Ir4Pd", "space_group": "C2/m", "property": "relaxed structure and formation energy", "method": {"name": "r²SCAN", "program": "our DFT code", "known_error": "On alloys and other crystals with few anions or none in our tests, it missed measured formation enthalpies by 0.05 eV per atom and volumes by 1.5% on average. Its competing phases and elements may have used any of our builds. Put on one zero, their energies agreed within 0.13 meV per atom in nine of ten, but about one magnetic run in fifty ended in another state."}, "notes": ["A learned potential took the relaxation's first steps, and DFT finished it. No distortion of lower symmetry was looked for, except any that an order of spins or orbitals brings, so the crystal may be unstable against one.", "The values with spin–orbit coupling rest on a further run, with no atom moved and the spins started along c. All the others leave it out. In our tests on six compounds, our DFT code and VASP differed by 0.01 eV per atom on average in the coupling's effect on the formation energy.", "The hull is built from a list of measured and predicted phases of these elements, in the same method. Most of those were relaxed by a learned potential and then loosely by DFT, which in a few left the potential's cell as it was.", "In our tests the cohesive energies of 22 transition metals missed by 0.4 eV per atom on average, and a compound carries its elements' errors in proportion.", "The states at the Fermi level are averaged over about 0.1 eV.", "A label such as La1 counts that element's sites, in the structure's order.", "The formation energy is relative to double hcp La, fcc Ir and fcc Pd (ferromagnetic in r²SCAN, unlike the real metal; the moments lower that metal by about 10 meV per Pd atom).", "Our list of phases has no other structure of this formula, so none was compared."], "caution": "Some of these results are doubtful; see the notes after them.", "values": {"formation_energy_eV_per_atom": -0.723, "energy_above_hull_meV_per_atom": 13, "cohesive_energy_eV_per_atom": 5.65, "band_gap_eV": 0.0, "states_at_fermi_level_per_eV_per_atom": 0.78, "unenhanced_sommerfeld_coefficient_mJ_per_K2_per_mol_of_atoms": 1.84, "density_g_per_cm3": 8.07, "volume_Å3_per_atom": 31.46, "magnetic_order": "ferromagnetic", "kind_of_order_is_decided_in_this_method": false, "net_moment_μB_per_formula_unit": 0.77, "formation_energy_with_spin_orbit_eV_per_atom": -0.693, "band_gap_with_spin_orbit_eV": 0.0, "dimensions_of_bonding": 3, "is_polar": false, "nearest_neighbours_Å": {"La–Ir": 2.83, "La–Pd": 2.97}, "neighbours": {"La1": "3 Ir (2 at 2.84 and 1 at 2.89 Å) and 4 La (2 at 3.86 and 2 at 3.89 Å)", "La2": "3 Ir (1 at 2.85 and 2 at 2.92 Å), 1 Pd at 2.97 Å and 3 La at 3.86 Å", "La3": "3 Ir (2 at 2.83 and 1 at 2.92 Å) and 3 La (2 at 3.84 and 1 at 3.91 Å)", "La4": "3 Ir (1 at 2.91 and 2 at 2.96 Å), 2 Pd at 3.06 Å and 3 La (2 at 3.89 and 1 at 3.91 Å)", "Ir1 and Ir2": "6 La at 2.83 to 2.96 Å [octahedron, angles 83 to 103°]", "Pd": "6 La (2 at 2.97 and 4 at 3.06 Å) [octahedron, angles 84 to 96°]"}, "lowest_mixture_of_other_formulas": [{"formula": "La5Ir3", "space_group": "P4/ncc", "share_of_atoms": 0.615, "formation_energy_eV_per_atom": -0.729, "structure_is_from": "the Materials Project"}, {"formula": "La2Ir", "space_group": "Pnma", "share_of_atoms": 0.231, "formation_energy_eV_per_atom": -0.685, "structure_is_from": "Alexandria"}, {"formula": "LaPd", "space_group": "Cmcm", "share_of_atoms": 0.154, "formation_energy_eV_per_atom": -0.844, "structure_is_from": "the Materials Project"}], "energy_above_that_mixture_meV_per_atom": 13}, "structure": {"cell": {"a": 17.999, "b": 4.269, "c": 13.124, "beta": 125.79}, "sites": [["La", "4i", 0.0617, 0, 0.6794], ["La", "4i", 0.1795, 0, 0.0375], ["La", "4i", 0.3025, 0, 0.4353], ["La", "4i", 0.4484, 0, 0.802], ["Ir", "4i", 0.1232, 0, 0.3899], ["Ir", "4i", 0.3704, 0, 0.1444], ["Pd", "2a", 0, 0, 0]], "relaxed_in": "r²SCAN", "before_relaxation": {"source": "a calculated one from the Alexandria database", "space_group": "C2/m", "cell": {"a": 18.064, "b": 4.275, "c": 13.234, "beta": 125.94}, "sites": [["La", "4i", 0.061, 0, 0.6811], ["La", "4i", 0.1797, 0, 0.0379], ["La", "4i", 0.3043, 0, 0.4378], ["La", "4i", 0.4476, 0, 0.8031], ["Ir", "4i", 0.1238, 0, 0.3875], ["Ir", "4i", 0.371, 0, 0.1427], ["Pd", "2a", 0, 0, 0]]}}, "notes_on_the_results": {"notes": ["The magnetic order is undecided, since the lowest states are too close to rank with confidence. DFT often gives a metal weak moments that the real one lacks, so this one's may not be real.", "Its states at the Fermi level have no value with spin–orbit coupling, since the ground state and the further runs with it and without it don't all have the same net moment, which may or may not be the coupling's doing."]}, "run_times": {"relaxation_and_ground_state": ["The learned potential PET-MAD, first guess at the structure, which DFT may not use (13 atoms): 16 s on 4 vCPUs (AMD EPYC).", "Our DFT code, r²SCAN single point, 12 runs (13 atoms): from 19 s (96 k-points, light settings) to 6.3 min (96 k-points, spin-polarised, light settings) on 4 vCPUs, summing to 26 min.", "Our DFT code, r²SCAN single point, 2 runs (13 atoms, spin-polarised): 29 s (96 k-points, light settings) and 1.9 min (240 k-points) on 16 vCPUs.", "Our DFT code, r²SCAN relaxation, 3 runs (13 atoms, 108 k-points): from 44 s (2 steps) to 4.1 min (spin-polarised, 7 steps) on 4 vCPUs, summing to 6.9 min.", "Our DFT code, r²SCAN single point with band energies (13 atoms, 240 k-points, bands at 168 k-points, spin-polarised): 4.1 min on 16 vCPUs (Intel Xeon).", "Our DFT code, r²SCAN single point with density of states (13 atoms, 54 k-points, 432-point k-mesh for the density of states, spin-polarised): 2.9 min on 4 vCPUs (Intel Xeon 6975P-C).", "Our DFT code, r²SCAN+SOC single point with density of states (13 atoms, 54 k-points, 432-point k-mesh for the density of states): 9.4 min on 16 vCPUs (AMD EPYC).", "Together these used 6.7 vCPU-hours."]}}